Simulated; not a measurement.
{"property": "capture of carriers at a defect's level", "host": "crystalline InGaZnO₄, with Ga and Zn ordered in rows", "formula": "InGaZnO4", "space_group": "P2/m", "defect": "Li on a site of Zn next to an interstitial F", "symbol": "Li_Zn–F_i", "level": "(-1/-2)", "series": ["Capture at the levels of Li_Zn–F_i in crystalline InGaZnO₄, with Ga and Zn ordered in rows", "Capture at the (-1/-2) level of Li_Zn in crystalline InGaZnO₄, with Ga and Zn ordered in rows, alone and with a neighbouring defect", "Capture at the (-1/-2) level of F_i in crystalline InGaZnO₄, with Ga and Zn ordered in rows, alone and with a neighbouring defect"], "method": "Every value is calculated by DFT, and not measured, in our plane-wave PAW DFT code. Each is under its method's name: the screened hybrid HSE06; DD-r²SCAN, which is r²SCAN with a share of 1/ε∞ = 0.247 of unscreened exact exchange; the middle-range hybrid HISS; or plain r²SCAN, whose gap is too narrow. The cell has 168 sites, on r²SCAN's lattice, with one mean-value k-point and smooth cutoffs centred on 510 eV (HSE06 and HISS) and 570 eV (DD-r²SCAN and r²SCAN). Each charge's start came from a search of many sites, shapes and spins in r²SCAN and HSE06, on an earlier build. HSE06 relaxed those starts. To find two states that a downhill path joins, one charge's structure is then given the other charge and relaxed. Each method relaxed both states at those spins, and followed each along the line through the minima, with closed shells kept unpolarised. Lower electronic states were searched for at both minima's structures, and not at the other points. The points take a looser SCF tolerance than the default, which moved a test's energy by under 0.2 meV. Where the carrier leaves its orbital on the defect, the difference of the two curves is extended as a straight line. Levels have Kumagai and Oba's correction (Phys. Rev. B 89, 195205), and count from that method's own band edges. The ions beyond the cell are added, as a second vibration that a point charge displaces, to the relaxation energies, Huang–Rhys factors, light, barriers and cross-sections. Cross-sections follow Alkauskas, Yan and Van de Walle (Phys. Rev. B 90, 075202), on each method's anharmonic curves. All take HSE06's electron–phonon coupling with the bands within 26 meV of the edge, uncorrected for the cell's charge, and a point charge's Sommerfeld factor at HSE06's harmonic mean mass. That analysis is by our own code. There is no spin–orbit coupling, dispersion term, vibrational entropy or narrowing of the gap by vibrations.", "lab_check": {"result": "This kind missed most of the marks that were set before it was compared with measurements. Only its levels passed. The figures are HSE06's, mostly for Si, Ge and GaN, and no gate oxide or silicon nitride was checked.", "levels": "Passed in HSE06 and DD-r²SCAN, and missed in the other two. 55 of 57 were found, and missed by 0.13 eV on average (10% of the gap), and by up to 0.67. DD-r²SCAN's missed by 0.13, HISS's by 0.18 and r²SCAN's by 0.28. Differences within a host missed by 0.14 eV, which is 90% of their mean size, though those over 0.2 eV had the right sign in 93% of pairs. The only three in oxides (Ga₂O₃ and ZnO) were all about 0.4 eV too shallow (34 to 71% of their depth). HSE06's gaps of GaN and AlN are 8% too narrow, and the other hybrids' 5 to 16% too wide. Oxides' gaps may be further off.", "relaxation_energies": "Missed. 20 were too large by 0.17 eV on average (53% of the measured mean), as an offset and not a factor, and the other hybrids' were larger still. In GaN about 0.07 eV of that comes from how the measured ones are defined. Changes within a host were good to 28%, and those over 0.1 eV had the right sign in 96% of pairs. Ten phonon energies were 37% too low, largely as they leave out the ions beyond the cell.", "light": "Missed. All 16 energies were too low, by 0.45 eV on average (17%; DD-r²SCAN's missed by 12% and HISS's by 11%) and by up to 1.3 in ZnO, though changes over 0.2 eV within a host all had the right sign. Ten widths in GaN were within 11% on average, but their order was unreliable.", "cross_sections": "Missed badly. 30 of 44 got a value. The 16 that release under three times their relaxation energy were off by a median factor of 10, and by up to 10⁵. The other 14 were off by a median factor of about 6,000, and by up to 10¹⁰ or more, nearly all too low, as were all 7 at attractive centres.", "barriers": "Missed. The cross-sections' own had a value for only 11, which missed by 0.02 eV on average, or as much as their size. Of the 16 classical barriers on the curves, 8 were under 0.1 eV, and the rest were 0.12 to 2.3 eV. So a high barrier or a small cross-section here doesn't show that the real capture is slow."}, "known_error": "A random sample, of 69 levels of 25 defects, was repeated in HSE06 in a cell about twice as large, at one k-point. In gaps over 2 eV the levels moved by 0.3% of the gap on average, the relaxation energies by 1.5% of their mean and the barriers by 5% of theirs. In narrower gaps those were 1.3%, 7% and 27%, the last mostly in a few cases. Cross-sections typically moved under twofold, but at worst by over 10⁵ (in Ge). By the later, fuller set of those repeats, about one in nine distances between the minima, and one in seven Huang–Rhys factors, moved by 10% or more. Searching 26 crossings in all coordinates changed their barriers by about 20% of their mean, and lowered 5 by over 0.1 eV. In a small cell, VASP's HSE06 repeated 172 sums of the two relaxation energies to 0.3% of their mean in the wider gaps, and to 0.5% in the narrower. In one more it ended in another electronic state, and was 55% higher. A barrier that rests on an extended curve is rough. Searching 61 defects again, with three times the random moves, found a lower state at 7 of their 183 stable charges (4%).", "definitions": "Q is the mass-weighted distance along the straight line from the higher charge's minimum (x = 0) to the lower's (x = 1). A charge's relaxation energy is its energy at the other's structure above its own minimum. Its phonon energy is from the cell's curvature along Q about that minimum, and its Huang–Rhys factor counts the phonons in its relaxation. A barrier on the curves is the least classical energy at which the two states meet, with the carrier at its band's edge. Tunnelling or a crossing off the line can make a real activation energy far lower, and a repulsive centre's field adds to it. Marcus's is (released − λ)²/4λ, for the mean relaxation energy λ, where the two are within twofold. A capture is inverted if it releases more than the final charge's relaxation energy. Light's energies are vertical ones, between the level and that band's edge. They're given where they lie in the gap and both charges keep the carrier on the defect, and don't show that it glows. A width is at half height, for a Gaussian. It takes one vibration along the line for all those in the cell, and so is narrower than they would give wherever soft and stiff ones both take part. A cross-section is for direct capture by many phonons alone, into one final structure, and is the coefficient over √(3kT/m), with the density-of-states mass. It leaves out capture through excited or hydrogen-like states, other vibrations, Auger capture and light, so a real one can be far larger. The carrier is taken to be in its band, though many oxides trap holes by themselves. A host's atom between the sites, with an empty site beside it, has sometimes just swung aside by about 1 Å, with its bonds whole. A small v is a vacancy.", "notes_with_values_in_HSE06_unless_they_name_another_method": ["Some of these results are doubtful; see the notes after them."], "band_gap_eV": {"HSE06": 3.02, "DD-r²SCAN": 4.08, "HISS": 4.04, "r²SCAN": 1.79}, "level_above_valence_band_eV": {"HSE06": 1.53, "DD-r²SCAN": 2.15, "HISS": 2.02, "r²SCAN": 0.75}, "distance_between_the_minima_u½Å": {"HSE06": 3.92, "DD-r²SCAN": 3.58, "HISS": 3.51, "r²SCAN": 3.48}, "longest_move_of_an_atom_Å": {"HSE06": 0.48, "DD-r²SCAN": 0.4, "HISS": 0.35, "r²SCAN": 0.45}, "part_of_each_relaxation_energy_from_ions_beyond_the_cell_eV": 0.26, "states": [{"charge": -1, "net_spin_μB": 1, "structure_in_HSE06": "One F lies between the sites, with 1 Li at 1.80 Å, 1 Ga at 1.87 Å, 1 Zn at 2.14 Å and 3 O at 2.19 to 2.40 Å. One Li lies on a 5-fold site of Zn, with 1 F at 1.80 Å and 4 O at 1.96 to 2.41 Å. Those two atoms are 1.80 Å apart.", "relaxation_is_a_rough_one_from_an_extended_curve_in": "r²SCAN", "relaxation_energy_eV": {"HSE06": 1.06, "DD-r²SCAN": 1.24, "HISS": 1.36, "r²SCAN": 0.57}, "phonon_energy_meV": {"HSE06": 24, "DD-r²SCAN": 28, "HISS": 29, "r²SCAN": 18}, "Huang_Rhys_factor": {"HSE06": 36.0, "DD-r²SCAN": 39.0, "HISS": 42.0, "r²SCAN": 21.0}}, {"charge": -2, "net_spin_μB": 0, "structure_in_HSE06": "One F lies between the sites, with 1 Li at 1.82 Å, 1 Ga at 1.92 Å, 1 Zn at 2.00 Å and 5 O at 2.33 to 2.48 Å. One Li lies on a 5-fold site of Zn, with 1 F at 1.82 Å and 5 O at 2.01 to 2.43 Å. Those two atoms are 1.82 Å apart.", "relaxation_energy_eV": {"HSE06": 1.57, "DD-r²SCAN": 1.61, "HISS": 1.66, "r²SCAN": 1.07}, "phonon_energy_meV": {"HSE06": 28, "DD-r²SCAN": 31, "HISS": 33, "r²SCAN": 25}, "Huang_Rhys_factor": {"HSE06": 50.0, "DD-r²SCAN": 47.0, "HISS": 47.0, "r²SCAN": 36.0}}], "electron_capture": {"reaction": "Li_Zn–F_i(-1) + e⁻ → Li_Zn–F_i(-2)", "centre": "repulsive", "energy_released_eV": {"HSE06": 1.49, "DD-r²SCAN": 1.93, "HISS": 2.02, "r²SCAN": 1.04}, "barrier_on_the_curves_eV": {"HSE06": 0.0, "DD-r²SCAN": 0.02, "HISS": 0.02, "r²SCAN": 0.0}, "Marcus's_barrier_eV": {"HSE06": 0.01, "DD-r²SCAN": 0.05, "HISS": 0.04, "r²SCAN": 0.02}, "emitted_light_eV": {"DD-r²SCAN": 0.32, "HISS": 0.36}, "absorbed_light_that_frees_the_carrier_eV": {"HSE06": 2.55, "DD-r²SCAN": 3.18, "HISS": 3.38}, "direct_multiphonon_cross_section_at_300_K_cm²": {"HSE06": 4.6e-17, "DD-r²SCAN": 2.8e-17, "HISS": 2.5e-17, "r²SCAN": 3.9e-17}, "its_range_among_the_hybrids_in_decades": 0.3, "in_HSE06": {"coupling_eV_per_u½Å": 0.0088, "coupling_taken_at": "Li_Zn–F_i(-2)", "Sommerfeld_factor_at_300_K": 0.041, "coefficient_at_300_K_cm³_per_s": 1.1e-09, "cross_section_cm²": {"150 K": 2.4e-17, "450 K": 5.6e-17}, "its_activation_energy_near_300_K_eV": 0.02}}, "hole_capture": {"reaction": "Li_Zn–F_i(-2) + h⁺ → Li_Zn–F_i(-1)", "centre": "attractive", "energy_released_eV": {"HSE06": 1.53, "DD-r²SCAN": 2.15, "HISS": 2.02, "r²SCAN": 0.75}, "barrier_rests_on_an_extended_curve_in": "HSE06, DD-r²SCAN, HISS and r²SCAN", "barrier_on_the_curves_eV": {"DD-r²SCAN": "0.2 to 0.3, by where the extension begins", "r²SCAN": 0.02}, "Marcus's_barrier_eV": {"HSE06": 0.01, "DD-r²SCAN": 0.09, "HISS": 0.04, "r²SCAN": 0.0}, "emitted_light_eV": {"HSE06": 0.47, "DD-r²SCAN": 0.9, "HISS": 0.67}, "its_width_at_0_K_eV": {"HSE06": 0.37, "DD-r²SCAN": 0.42, "HISS": 0.46}, "absorbed_light_that_frees_the_carrier_eV": {"DD-r²SCAN": 3.76, "HISS": 3.69}, "doubts_on_the_cross_section": "With the coupling at Li_Zn–F_i(-2) instead, HSE06 gives 1.8e-14 cm². A value over 2.1e-14 cm² passes what s-wave scattering allows at 300 K, so it only shows that the capture is very fast.", "direct_multiphonon_cross_section_at_300_K_cm²": {"HSE06": 4.1e-13, "HISS": 1.4e-13, "r²SCAN": 3.5e-12}, "its_range_among_the_hybrids_in_decades": 0.5, "in_HSE06": {"coupling_eV_per_u½Å": 0.049, "coupling_taken_at": "Li_Zn–F_i(-1)", "Sommerfeld_factor_at_300_K": 35.0, "coefficient_at_300_K_cm³_per_s": 3.3e-06, "cross_section_cm²": {"150 K": 5.1e-13, "450 K": 4.3e-13}, "its_activation_energy_near_300_K_eV": 0.0}}, "agreement_between_methods": {"the_level_lies": {"in the gap's upper half": "HSE06, DD-r²SCAN and HISS", "in the gap's lower half": "r²SCAN"}, "the_lower_barrier_on_the_curves_is": {"the electron's": "HSE06 and HISS", "neither, within 0.05 eV or both too high": "r²SCAN"}, "the_electron's_capture_is": {"not inverted": "HSE06 and r²SCAN", "inverted": "DD-r²SCAN and HISS"}, "the_hole's_capture_is": {"inverted": "HSE06, DD-r²SCAN, HISS and r²SCAN"}, "range_of_λ_among_the_hybrids_as_percent_of_its_mean": 14}, "atoms_in_HSE06": {"orbital_that_takes_the_carrier": "By Löwdin's projections at x = 0.4 and one k-point, which can make like atoms differ, it has 60% on O4 (mostly p), 19% on O9 (mostly p) and 6% on F1 (mostly p), and 3% on the half of the atoms that is furthest from the defect.", "bonds_and_near_distances_that_change_most_Å_from_-1_to_-2": ["O4–Li1 2.689 → 2.286", "O4–O9 2.31 → 2.61", "Ga1–O4 2.140 → 1.903", "Zn1–F1 2.136 → 1.996", "O3–Li1 1.992 → 2.120", "Ga1–O8 2.095 → 2.217", "Ga2–O9 2.385 → 2.287"], "columns": "atom | place at x = 0, in Å from the defect's middle | move to x = 1, in Å | moments at x = 0 and 1, in μB | Bader charges likewise", "nearest_atoms": ["F1 | -0.87 0.23 -0.03 | -0.02 0.25 -0.41 | 0.06 0.00 | -0.78 -0.82", "Li1 | 0.87 -0.23 0.03 | -0.19 -0.11 0.00 | 0.00 0.00 | 0.90 0.90", "Ga1 | -2.64 -0.33 0.16 | 0.13 -0.06 -0.05 | 0.01 0.00 | 2.05 2.05", "O1 | 2.45 -1.31 0.46 | -0.01 0.00 0.01 | 0.00 0.00 | -1.37 -1.37", "O2 | 0.72 -0.45 -1.94 | 0.04 -0.03 -0.03 | 0.00 0.00 | -1.31 -1.30", "O3 | 0.92 1.70 0.52 | -0.01 0.00 0.04 | 0.01 0.00 | -1.36 -1.36", "Zn1 | -0.92 2.36 0.08 | -0.01 0.05 0.00 | 0.00 0.00 | 1.40 1.40", "O4 | -1.20 -1.84 0.61 | 0.06 0.19 -0.13 | 0.66 0.00 | -0.89 -1.36", "O5 | -2.82 1.58 0.36 | 0.00 -0.04 0.06 | 0.00 0.00 | -1.34 -1.34", "O6 | 0.80 -0.34 2.43 | -0.01 -0.01 0.02 | 0.00 0.00 | -1.35 -1.36", "O7 | -2.65 -0.45 -1.80 | -0.05 -0.01 -0.06 | 0.00 0.00 | -1.32 -1.32", "O8 | -2.64 -0.39 2.26 | 0.02 -0.01 0.07 | 0.00 0.00 | -1.34 -1.34", "Ga2 | -0.97 -3.54 -0.01 | -0.01 0.15 0.12 | 0.01 0.00 | 1.97 1.98", "O9 | -1.01 -3.33 2.36 | 0.03 -0.09 0.03 | 0.20 0.00 | -1.23 -1.35", "O10 | -0.92 -1.33 4.62 | 0.01 -0.02 -0.03 | 0.00 0.00 | -1.31 -1.30"]}, "curves_in_HSE06": {"columns": "x | Q in u½Å | the cell's energy in eV above its own minimum, of Li_Zn–F_i(-1) | of Li_Zn–F_i(-2). Brackets mark a point that the curve leaves out, as one charge's electrons are changing their state there or before it, and a dash one that wasn't obtained.", "points": ["-1.37 | -5.38 | 2.612 | –", "-1.04 | -4.06 | 1.417 | (4.893)", "-0.71 | -2.76 | 0.622 | (3.648)", "-0.37 | -1.45 | 0.161 | 2.406", "0.00 | 0.00 | 0.000 | 1.304", "0.20 | 0.78 | 0.042 | 0.847", "0.40 | 1.57 | 0.160 | 0.485", "0.60 | 2.35 | 0.341 | 0.221", "0.80 | 3.13 | 0.565 | 0.057", "1.00 | 3.92 | 0.798 | 0.000", "1.32 | 5.16 | (1.136) | 0.155", "1.62 | 6.33 | – | 0.623", "1.90 | 7.46 | – | 1.428", "2.19 | 8.57 | – | 2.636"]}, "host_crystal": {"primitive_cell_Å": ["6.6346 0.0248 0.0275", "-1.6479 2.8543 0.0000", "1.6985 0.9806 8.6074"], "supercell_matrix": [[-2, -3, 1], [0, 3, -1], [-1, -3, -1]], "nearest_image_Å": 13.2, "means_over_directions_in_r²SCAN": {"optical_permittivity": 4.05, "static_permittivity": 11.9, "mean_longitudinal_optical_phonon_meV": 70}, "masses_of_one_band_and_valley_in_HSE06": {"electron": {"density_of_states": 0.25, "harmonic_mean": 0.25}, "hole": {"density_of_states": 2.1, "harmonic_mean": 1.7}}}, "notes_on_the_results": {"notes_with_values_in_HSE06_unless_they_name_another_method": ["In the search for starts this pair at -2 lay above its separated parts at every Fermi level, so there it isn't bound, and would last only while they can't move."]}, "run_times": ["HSE06 relaxation and search for lower electronic states in our DFT code, 3 runs (169 atoms): 24 to 32 s each on one H100.", "HSE06 in our DFT code: both charges' relaxations, the points of both curves, and the searches for lower electronic states (169 atoms): 210 s on one H100.", "HSE06 relaxation of the perfect supercell, and band edges in the primitive cell, in our DFT code (168 atoms): 20 s on one H200.", "HSE06 electron–phonon couplings with the band edges in our DFT code (169 atoms): 161 s on one H100.", "DD-r²SCAN in our DFT code: both charges' relaxations, the points of both curves, and the searches for lower electronic states (169 atoms): 297 s on one H100.", "DD-r²SCAN relaxation of the perfect supercell, and band edges in the primitive cell, in our DFT code (168 atoms): 20 s on one H200.", "HISS in our DFT code: both charges' relaxations, the points of both curves, and the searches for lower electronic states (169 atoms): 309 s on one H100.", "HISS relaxation of the perfect supercell, and band edges in the primitive cell, in our DFT code (168 atoms): 41 s on one H200.", "r²SCAN in our DFT code: both charges' relaxations, the points of both curves, and the searches for lower electronic states (169 atoms): 1,151 s on 32 vCPUs (AMD EPYC 9755).", "r²SCAN relaxation of the perfect supercell, and band edges in the primitive cell, in our DFT code (168 atoms): 36 s on 32 vCPUs (AMD EPYC)."]}